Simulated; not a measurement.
{"formula": "Li2TaNbO6", "space_group": "R3", "property": "point defect", "of": {"defect": "Mn on Li's site", "site": ["Li", "3a", 0, 0, 0]}, "method": {"name": "r²SCAN supercell at one k-point, searched from several starting structures in PBEsol, corrected for its size, and set against HSE06's band edges", "program": "VASP 6.6.1, with our DFT code for the band edges and the permittivity, and pydefect 0.10.1 for the correction", "known_error": "Twenty-nine levels of Ti to Cu, nearly all in tetrahedral semiconductors, were 0.2 eV from measured ones on average, but both in gaps of over 3.5 eV were 0.8 too high; formation energies were 0.5 eV off for Schottky and Frenkel pairs, nearly all in halides, and a like calculation of neutral oxygen vacancies was 0.8 eV off."}, "notes": ["The remaining notes are on the crystal's structure and ground state.", "In a wide-gap oxide of Ti, V, Nb, Ta, Mo or W, the gap in r²SCAN is typically 0 to 15% below the measured edge of absorption, by our tests."], "caution": "Some of these results are doubtful; see the notes after them.", "structure": {"cell": {"a": 5.136, "c": 13.84}, "sites": [["Li", "3a", 0, 0, 0], ["Li", "3a", 0, 0, 0.4965], ["Ta", "3a", 0, 0, 0.7152], ["Nb", "3a", 0, 0, 0.2159], ["O", "9b", 0.0456, 0.3437, 0.7814], ["O", "9b", 0.0466, 0.7029, 0.2817]], "relaxed_in": "r²SCAN", "starting_structure": "an ordered model of a disordered alloy, made by putting other elements into a structure from the Materials Project or the Crystallography Open Database and relaxing it with the learned potential PET-OMat"}, "values": {"host_band_gap_eV": 5.1, "stable_charges": [4, 3, 2, 1, 0], "further_charges_may_be_stable": true, "transition_levels": [{"charges": "+4/+3", "above_valence_band_eV": 0.61, "below_conduction_band_eV": 4.49}, {"charges": "+3/+2", "above_valence_band_eV": 2.7, "below_conduction_band_eV": 2.4}, {"charges": "+2/+1", "above_valence_band_eV": 2.9, "below_conduction_band_eV": 2.2}, {"charges": "+1/0", "above_valence_band_eV": null, "below_conduction_band_eV": null}], "formation_energy_with_fermi_level_at_valence_band_top_eV": {"+4": -10.03, "+3": -9.42, "+2": -6.72, "+1": -3.82, "0": null}, "formation_energy_with_fermi_level_in_mid_gap_eV": -1.77, "growth_for_these_energies": {"favours_the_defect": "most", "chemical_potentials_from_elements_at_0_K_eV": {"Mn": -0.35, "Li": -1.75}, "in_equilibrium_with": ["solid LiTaO₃ from the Materials Project", "solid LiNbO₂ from the Materials Project", "solid MnNb₂O₆ from the Materials Project", "solid Mn₄Nb₂O₉ from the Materials Project"]}, "unpaired_electrons": {"+4": 2, "+3": 3, "+2": 4, "+1": 5}, "capture_of_a_carrier": {"charge_before": 2, "captures": "hole", "zero_phonon_line_eV": 2.7, "relaxation_energy_eV": 1.32, "mean_phonon_energy_meV": 59, "huang_rhys_factor": 22.5, "classical_barrier_to_nonradiative_capture_eV": 0.36, "emission_peak_if_radiative_eV": 1.38, "emission_width_at_300_K_eV": 0.73}}, "ground_state": {"method": "r²SCAN", "program": "our DFT code", "energy_above_hull_meV_per_atom": 2, "magnetic_order": "none"}, "notes_on_the_results": {"notes": ["Charges from +6 to −2 were calculated, in a supercell of 80 atoms whose images lie 10.3 Å apart. There, at one mean-value k-point, away from Γ, VASP relaxed 112 defect structures with PBEsol, and then, with r²SCAN, the best at each charge that the defect held. A relaxation stops, often at its first step in the second functional, once it is predicted to gain under 4 meV more in the first or 8 meV in the second, and that gain is counted. One that runs out of steps may have up to 50 meV left. The size correction (after Kumagai and Oba) uses a static permittivity of 29 to 41 by axis. Each of two sites of Li had its own search through the charges. The numbers here are for the site Li1, on which the defect costs least in PBEsol at a charge of +4.", "Aligned by the mean electrostatic potential, HSE06's valence-band top lies 0.72 eV below r²SCAN's, and its conduction-band bottom 0.34 eV above r²SCAN's, whose gap is 4.03 eV with the supercell's settings. These values leave out spin–orbit coupling, which narrows the ground state's gap by 0.07 eV. Unless it is said below, a deep level stays put while those edges move, so its depth changes by that edge's shift.", "With r²SCAN, VASP also ran the states that are stable or nearly so in a larger supercell, of 190 atoms whose images lie 13.7 Å apart, but not every run there finished and came to rest. So they all keep the first cell's energies.", "The level (+1/0) isn't given: a further electron may well be held like the one before it, but this method can't show how deeply. It isn't known whether the defect can turn negative.", "At a charge of +4, with two unpaired electrons and 80% of the atoms' spin on one Mn, it has 6 O at 1.81 to 1.96 Å, where Li had 6 O at 2.05 to 2.24 Å. At a charge of +3, with three unpaired electrons and 94% of the atoms' spin on one Mn, it has 6 O at 1.90 to 1.94 Å, where Li had 6 O at 2.05 to 2.24 Å. At a charge of +5, with one unpaired electron and 62% of the atoms' spin on one Mn, it has 6 O at 1.76 to 1.99 Å, where Li had 6 O at 2.05 to 2.24 Å. At a charge of +2, with four unpaired electrons and 94% of the atoms' spin on one Mn, it has 6 O at 1.93 to 2.20 Å, where Li had 6 O at 2.05 to 2.24 Å. At a charge of +6, it has 6 O at 1.69 to 1.97 Å, where Li had 6 O at 2.05 to 2.24 Å.", "These energies put the crystal 2 meV per atom above its competing phases of other formulas, which is within the functional's error, so it is taken as level with them, which narrows the chemical potentials' range or fixes them.", "At a charge of +2 the defect can capture a hole from the valence-band top, which frees 2.70 eV. The atoms then move, by 2.2 amu^½ Å in mass-weighted distance, and give 1.32 eV to phonons, so the emission peaks at 1.38 eV. Of that relaxation, 0.42 eV is the correction for the cell's size, mostly for the ions' polarisation beyond it. The motion and its forces are only those within the cell. By the forces that set off that motion, the phonons' mean energy is 59 meV, and so the Huang–Rhys factor is 22. That makes the band 0.66 eV wide at half its height in the cold, and 0.73 eV at 300 K. The two states' parabolas cross 0.36 eV up, which is the classical barrier to capture without light. Any error in HSE06's gap passes into these energies. Stiff modes rule the phonons' mean energy, so the Huang–Rhys factor is a lower bound. This isn't the light of a transition within Mn's own d or f shells, which wasn't calculated. The hole is taken from its band's edge, though by this method it first traps itself in this crystal, by 0.75 eV, which would lower the zero-phonon line by as much. In our tests in GaN, this method's emission peaks were 0.15 to 0.9 eV too low.", "Where Mn has a partly filled d or f shell, its levels are less sure, since r²SCAN misplaces such a shell. At a charge of +6 the correction for the cell's size is 1.8 eV. It takes the charge as a point, and hasn't been tested here at so high a charge, so what rests on that state is less sure than usual.", "The levels on the other site are only for information, and are from r²SCAN's energies, counted from HSE06's valence-band top. On Li2 it costs 0.10 eV more in mid-gap, and has (+6/+5) at 0.35 eV; (+5/+3) at 0.54 eV; (+3/+2) at 2.63 eV; (+2/+1) at 2.87 eV; (+1/0) at 4.56 eV.", "These further numbers aren't settled. By r²SCAN's own states, at +6, +5, +4, +3, +2, +1, 0, −1 and −2, (+1/0) lies 1.12 eV inside the conduction band.", "At a charge of +5, but for the move of the valence-band top to HSE06's, holes are bound hardly more deeply than in the perfect crystal, if at all, and may lie on the host. So that charge isn't counted. Whether a charge more positive than +4 is stable isn't known, since that turns on an energy that this method can't give.", "These numbers aren't settled, and are only for information. With the Fermi level at the valence-band top, the formation energy came out at −10.94 eV at a charge of +6, −10.55 eV at +5 and 1.27 eV or less at 0. A bound isn't a run's energy, but that of the next charge with a weakly bound carrier added. Counted from the valence-band top, the runs put the level (+6/+5) at 0.40 eV and the level (+5/+4) at 0.52 eV.", "With the Fermi level at the valence-band top, the formation energy is 7.69 eV at a charge of −1 and 12.88 eV at −2. By these runs those charges are never stable, and in a larger cell the defect may not keep them.", "O₂ is taken as no richer than at 1000 K and 1 bar, and all else is at 0 K. With the Fermi level less than 3.82 eV above the valence-band top its energy is below zero, so it would form until it had pushed the Fermi level back.", "The level (+4/+3) lies inside r²SCAN's own valence band, and would leave the gap if it moved with that edge to HSE06's. By this method, the last hole at a charge of +4 is bound hardly more deeply, if at all, than one that traps itself in the perfect crystal, which gains 0.75 eV with its self-interaction avoided. So it may belong or pass to the host, and that charge may not be stable. The charge +2 is stable by only 0.10 eV, which is within this method's error, so it may not be stable at all. Its structure at a charge of +1 isn't described here, and may differ by bonds that are broken or made. Only the nearest neighbours are listed, so longer bonds may be left out. An element's sites are numbered in the order in which the structure lists them. In such a compound of Nb and Ta, HSE06's gap may be too wide as well as too narrow, and the levels' depths err with it. The edges' error also passes into the formation energies of charged states, and of those with a shallow or localised carrier."]}, "run_times": {"this_property": ["Our DFT code, r²SCAN single point (10 atoms, 98 k-points): 5 s on 4 vCPUs (AMD EPYC).", "Our DFT code, HSE06 single point with band energies (10 atoms, 4×4×4 k-mesh, bands at 6 k-points): 18 s on 16 vCPUs (AMD EPYC).", "Our DFT code, r²SCAN single point with band energies (10 atoms, 6×6×6 k-mesh, bands at 4 k-points): 12 s on 4 vCPUs (Intel Xeon Platinum 8488C).", "Our DFT code, r²SCAN DFPT Γ-point phonons, permittivity and Born charges with their ground state (10 atoms, 98 k-points, further k-points of its own for the field's response): 14 s on 16 vCPUs (AMD EPYC).", "pydefect, finite-size charge corrections, 115 runs: 2 to 4 s each on 4 vCPUs, summing to 5.2 min.", "Its runs, timed or not, include those on the perfect crystal, and any on an element, but not those behind its hull of competing phases."]}}